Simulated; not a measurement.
{"formula": "FeGe", "space_group": "P2_13", "property": "plasma frequency and Fermi velocity", "method": {"name": "r²SCAN", "program": "The DFT code and BoltzTraP2 26.3.1", "known_error": "In our tests on 28 metals, its plasma frequencies missed the measured ones by 13% in the median and were mostly too high, most of all in the magnets Fe and FeSn, at 1.7 and 2.6 times the measured."}, "notes": ["BoltzTraP2 interpolated the bands from 549 irreducible k-points. The sums over the Fermi surface are at 300 K, without spin–orbit coupling, averaged over magnetic domains. The plasma frequency is Drude's, unscreened. All electrons are taken to have one mean free path λ, which isn't calculated. Correlations that make electrons heavier are left out.", "These are the figures of the magnetic order that is given, and can change much with that order.", "The remaining notes are on the crystal's structure and ground state.", "A real form can lie above another if it is made at high pressure or temperature. DFT can also misrank two forms, as r²SCAN puts rutile above anatase, and hcp Co above bcc.", "r²SCAN puts the magnetic metals Cr, Fe and Co too low in energy beside many of their compounds, so one that has been made can seem unstable, most of all where that element is among its competing phases.", "r²SCAN can give a metal moments that are too large, or that the real one lacks, and can choose the wrong order."], "caution": "The crystal's structure or ground state is in some doubt; see the notes after the results.", "structure": {"cell": {"a": 4.723}, "sites": [["Fe", "4a", 0.1146, 0.1146, 0.1146], ["Ge", "4a", 0.4074, 0.4074, 0.4074]], "relaxed_in": "r²SCAN", "starting_structure": "a measured one from the Crystallography Open Database"}, "values": {"plasma_frequency_eV": 1.44, "rms_fermi_velocity_1e5_m_per_s": 1.98, "resistivity_times_mean_free_path_1e-16_ohm_m2": 52.1}, "ground_state": {"method": "r²SCAN", "program": "dft", "energy_above_hull_meV_per_atom": 164, "magnetic_order": "antiferromagnetic"}, "notes_on_the_results": {"notes": ["The remaining notes are on the crystal's structure and ground state.", "Another structure of this formula, one from the Materials Project in space group P6/mmm, lies 105 meV per atom below the crystal.", "In its magnetic order, a distortion strains the crystal by up to 1.7% and shifts atoms by up to 0.09 Å, which is averaged out in the structure that is given."]}, "run_times": {"this_property": ["r²SCAN single point with band energies, 3 runs (8 atoms, 864 k-points, spin-polarised): from 58 s (bands at 200 k-points) to 3.5 min (bands at 320 k-points) on 16 vCPUs (AMD EPYC), summing to 5.7 min.", "BoltzTraP2, band interpolation and Boltzmann transport, 2 runs (8 atoms, 8 bands): 5 s (200 irreducible k-points) and 6 s (549 irreducible k-points) on 4 vCPUs (AMD EPYC).", "Together these used 91 vCPU-minutes."]}}